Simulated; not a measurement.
{"formula": "Sr2MgUO6", "space_group": "P2_1/c", "property": "point defect", "of": {"defect": "N on O's site", "site": ["O", "4e", 0.1779, 0.2122, 0.462]}, "method": {"name": "HSE06 supercell at one k-point, with the atoms held where r²SCAN left them after a search in PBEsol, and corrected for its size", "program": "VASP 6.6.1, with our DFT code for the band gap and the permittivities, and pydefect 0.10.1 for the correction"}, "notes": ["Only the nearest neighbours are listed, so longer bonds may be left out.", "The remaining notes are on the crystal's structure and ground state.", "Where empty 5f levels set the gap, that in r²SCAN can be far narrower than a hybrid functional's, and we haven't tested it against measurement.", "With spin–orbit coupling a gap in r²SCAN is usually too narrow, so it needn't be nearer the real one than the gap without."], "caution": "Some of these results are doubtful; see the notes after them.", "values": {"host_band_gap_eV": 4.04, "stable_charges": [3, 2, 0, -1], "transition_levels": [{"charges": "+3/+2", "above_valence_band_eV": 0.25, "below_conduction_band_eV": 3.79}, {"charges": "+2/0", "above_valence_band_eV": 1.53, "below_conduction_band_eV": 2.51}, {"charges": "0/-1", "above_valence_band_eV": 1.71, "below_conduction_band_eV": 2.33}]}, "structure": {"cell": {"a": 5.789, "b": 5.823, "c": 10.009, "beta": 125.16}, "sites": [["Sr", "4e", 0.2412, 0.0332, 0.7487], ["Mg", "2a", 0, 0, 0], ["U", "2d", 0.5, 0, 0.5], ["O", "4e", 0.1779, 0.2122, 0.462], ["O", "4e", 0.2468, 0.7167, 0.4592], ["O", "4e", 0.3268, 0.0186, 0.2518]], "relaxed_in": "r²SCAN", "starting_structure": "a calculated one from the Materials Project"}, "ground_state": {"method": "r²SCAN", "program": "our DFT code", "energy_above_hull_meV_per_atom": 9, "magnetic_order": "none"}, "notes_on_the_results": {"notes": ["Charges from +3 to −1 were calculated, in a supercell of 80 atoms whose images lie 11.6 Å apart. There, at one mean-value k-point, away from Γ, VASP relaxed 24 defect structures with PBEsol, and then, with r²SCAN, the best at each charge that the defect held. A relaxation stops, often at its first step in the second functional, once it is predicted to gain under 4 meV more in the first or 8 meV in the second, and that gain is counted. One that runs out of steps may have up to 50 meV left. The size correction (after Kumagai and Oba) uses a static permittivity of 13.3 to 14.7 by axis. Of three sites it is on the one that is lowest at a charge of −1, by 0.03 and 0.03 eV in PBEsol. Its other charges were started only there, and on another site its levels may differ.", "VASP then ran HSE06 on five of the defect's structures and on the perfect cell, with the atoms held. Those are the states that were stable in r²SCAN or might become so, and the hybrid hasn't tested any other charge. The valence-band top is the perfect cell's highest level, moved by r²SCAN's step from its k-point to the true top, and the gap of 4.0 eV is HSE06's by our DFT code. These values leave out spin–orbit coupling, which narrows the ground state's gap by 0.29 eV.", "As the Fermi level rises through the gap, the defect's charge goes from +3 to +2, then 0, then −1. (+3/+2) lies 0.25 eV above the valence-band top and 3.79 eV below the conduction-band bottom. (+2/0) lies 1.53 eV above the valence-band top and 2.51 eV below the conduction-band bottom. It takes more than one electron at once (negative U), and there the charge +1 lies 0.15 eV higher. (0/−1) lies 1.71 eV above the valence-band top and 2.33 eV below the conduction-band bottom.", "Counting from the valence-band top, the study from r²SCAN's energies, in the same gap, has (+3/+2) at 0.40 eV; (+2/0) at 1.35 eV; (0/−1) at 1.92 eV.", "At a charge of −1, it has 1 U at 1.98 Å and 1 Mg at 2.16 Å, where O had 1 U at 2.08 Å and 1 Mg at 2.11 Å. At a charge of 0, with one unpaired electron and 81% of the atoms' spin on one N and one U, it has 1 U at 1.97 Å and 1 Mg at 2.26 Å, where O had 1 U at 2.08 Å and 1 Mg at 2.11 Å. At a charge of +2, with one unpaired electron and 61% of the atoms' spin on one N, it has 1 O at 1.36 Å, 1 Mg at 2.16 Å and 1 U at 2.27 Å, where O had 1 U at 2.08 Å and 1 Mg at 2.11 Å, and one O atom has moved 2.0 Å towards the defect's site. At a charge of +3, it has 1 O at 1.30 Å and 1 Mg at 2.09 Å, where O had 1 U at 2.08 Å and 1 Mg at 2.11 Å (of which 1 U is now 2.38 Å away), and lies 0.5 Å off the site, and one O atom has moved 2.3 Å towards the defect's site.", "At a charge of +1, HSE06 leaves a force of 1.2 eV/Å, net of any in the perfect cell, on an atom of a localised state that misses being stable by 0.15 eV, so that state might gain up to some tenths of an eV by relaxing.", "Much of the conduction-band bottom lies on U, whose 5f levels r²SCAN misplaces, so the defect's levels are less sure than usual. That near the valence-band top, and at so high a charge, (+3/+2) may not lie in the gap at all, given the error of the correction for the cell's size.", "In the study in r²SCAN, the last hole at a charge of +3 is bound hardly more deeply, if at all, than one that traps itself in the perfect crystal, which gains 0.44 eV with its self-interaction avoided. So it may belong or pass to the host, and that charge may not be stable. HSE06 often makes so wide a gap too narrow, by a few tenths of an eV or, in the widest, by over 2 eV, so levels may lie further from one edge or both than is given, and one just inside the true gap may be missed."], "on_the_method": {"known_error": "Only two deep acceptors' levels were checked, which were 0.06 and 0.13 eV deeper than measured."}}, "run_times": {"this_property": ["Our DFT code, r²SCAN single point (20 atoms, 36 k-points): 13 s on 4 vCPUs (AMD EPYC).", "Our DFT code, HSE06 single point with band energies (20 atoms, 36 k-points, bands at 5 k-points): 2.4 min on 16 vCPUs (AMD EPYC).", "Our DFT code, r²SCAN single point with band energies (20 atoms, 64 k-points, bands at 4 k-points): 20 s on 4 vCPUs (Intel Xeon 6975P-C).", "Our DFT code, r²SCAN DFPT Γ-point phonons, permittivity and Born charges with their ground state (20 atoms, 60 k-points, 96-point k-mesh for the field's response in a reduced basis): 82 min on 4 vCPUs (Intel Xeon Platinum 8259CL).", "pydefect, finite-size charge corrections, 30 runs: 2 to 4 s each on 4 vCPUs, summing to 67 s.", "Its runs, timed or not, include those on the perfect crystal, and the semilocal search for the defect's structures."]}}